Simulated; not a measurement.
{"formula": "MnPd12Au3", "space_group": "P4/mmm", "property": "plasma frequency and Fermi velocity", "method": {"name": "r²SCAN", "program": "The DFT code and BoltzTraP2 26.3.1", "known_error": "In our tests on 28 metals, its plasma frequencies missed the measured ones by 13% in the median and were mostly too high, most of all in the magnets Fe and FeSn, at 1.7 and 2.6 times the measured."}, "notes": ["BoltzTraP2 interpolated the bands from 10008 irreducible k-points. The sums over the Fermi surface are at 300 K, without spin–orbit coupling. The plasma frequency is Drude's, unscreened. All electrons are taken to have one mean free path λ, which isn't calculated. Correlations that make electrons heavier are left out.", "These are the figures of the magnetic order that is given, and can change much with that order.", "The remaining notes are on the crystal's structure and ground state.", "r²SCAN can give a metal moments that are too large, or that the real one lacks, and can choose the wrong order."], "structure": {"cell": {"a": 3.944, "c": 15.823}, "sites": [["Mn", "1a", 0, 0, 0], ["Pd", "1c", 0.5, 0.5, 0], ["Pd", "1d", 0.5, 0.5, 0.5], ["Pd", "2h", 0.5, 0.5, 0.2469], ["Pd", "4i", 0, 0.5, 0.1204], ["Pd", "4i", 0, 0.5, 0.3739], ["Au", "1b", 0, 0, 0.5], ["Au", "2g", 0, 0, 0.2477]], "relaxed_in": "r²SCAN", "starting_structure": "a calculated one from the Alexandria database"}, "values": {"plasma_frequency_eV": 5.24, "rms_fermi_velocity_1e5_m_per_s": 4.12, "resistivity_times_mean_free_path_1e-16_ohm_m2": 9.6, "lowest_plasma_frequency_eV": 5.1, "highest_plasma_frequency_eV": 5.31, "resistivity_times_mean_free_path_along_best_axis_1e-16_ohm_m2": 9.41, "resistivity_times_mean_free_path_along_worst_axis_1e-16_ohm_m2": 10.0, "spin_polarisation_of_current_percent": 28}, "ground_state": {"method": "r²SCAN", "program": "dft", "energy_above_hull_meV_per_atom": 1, "magnetic_order": "ferromagnetic"}, "notes_on_the_results": {"notes": ["The plasma frequency is 5.31 eV in the ab plane and 5.10 along c, with a root mean square of 5.24.", "The resistivity times λ is 9.41 × 10⁻¹⁶ Ω m² in the ab plane and 10.0 along c, with a harmonic mean of 9.60.", "The mean plasma frequency is 4.19 eV for the majority spin and 3.15 eV for the minority spin, which add in squares. In these sums the two spins have 0.30 and 0.65 states per eV and atom, with root-mean-square velocities of 5.90 and 2.99 × 10⁵ m/s. With one relaxation time, the current's spin polarisation is 28%, in favour of the majority spin."]}, "run_times": {"this_property": ["r²SCAN single point with band energies, 79 runs (16 atoms, 1,152 k-points, spin-polarised): from 38 s (bands at 44 k-points) to 8.3 min (bands at 250 k-points) on 16 vCPUs, summing to 2.4 h.", "BoltzTraP2, band interpolation and Boltzmann transport, 5 runs (16 atoms): from 23 s (34 bands, 44 irreducible k-points) to 56 s (36 bands, 1,356 irreducible k-points) on 4 vCPUs (AMD EPYC), summing to 2.9 min.", "BoltzTraP2, band interpolation and Boltzmann transport, 2 runs (16 atoms): 98 s (35 bands, 3,750 irreducible k-points) and 9.2 min (36 bands, 10,008 irreducible k-points) on 32 vCPUs.", "Together these used 45 vCPU-hours."]}}